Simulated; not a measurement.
{"formula": "Fe3NiN", "space_group": "Pm-3m", "property": "electric field gradients and quadrupole couplings", "method": {"name": "r²SCAN", "program": "dft", "known_error": "In our tests on 74 crystals, none a known magnet or with a U, 83 quadrupole couplings lay typically 10% from the measured ones, but small ones can be far off, and in four salts with nearly degenerate d orbitals Fe's Mössbauer splittings were mostly 1.6 to 3 times too large."}, "notes": ["The gradients are for atoms at rest. Vzz is the tensor's principal value of largest size.", "The gradients are those of the magnetic state, whose order, uneven filling of the orbitals or slight distortion can give a site a gradient or an asymmetry that the structure's symmetry forbids. Where it makes a site's atoms differ, the largest is given.", "The remaining notes are on the crystal's structure and ground state.", "r²SCAN can give a metal moments that are too large, or that the real one lacks, and can choose the wrong order."], "caution": "The crystal's structure or ground state is in some doubt; see the notes after the results.", "values": {"sites": {"Fe": {"Vzz_1e21_V_per_m2": -5.76, "asymmetry": 0.0, "Vzz_axis": "along ⟨100⟩ (towards a neighbouring N)"}, "Ni": {"Vzz_1e21_V_per_m2": 0.0}, "N": {"Vzz_1e21_V_per_m2": 0.0}}}, "structure": {"cell": {"a": 3.766}, "sites": [["Fe", "3c", 0, 0.5, 0.5], ["Ni", "1a", 0, 0, 0], ["N", "1b", 0.5, 0.5, 0.5]], "relaxed_in": "r²SCAN", "starting_structure": "a calculated one from the Materials Project"}, "ground_state": {"method": "r²SCAN", "program": "dft", "energy_above_hull_meV_per_atom": 57, "magnetic_order": "ferromagnetic"}, "notes_on_the_results": {"notes": ["Among the atoms of Fe, Vzz lies along 3 different directions.", "By Löwdin's projections, Fe's d orbitals hold 6.66 electrons, and dxy + dx²−y² − (dxz + dyz)/2 − dz² is +0.19, with z along the axis of Vzz. These counts move charge from anions to cations, so they compare only between sites with like neighbours, and to about 0.03 electron. A positive imbalance makes Vzz more positive, but uneven p orbitals, which aren't counted, often outweigh it.", "The remaining notes are on the crystal's structure and ground state.", "Learned potentials relaxed some other structures of this formula and put them higher, and DFT didn't calculate them, so one may still be lower."]}, "run_times": {"this_property": ["r²SCAN single point with electric field gradients, 2 runs (5 atoms, spin-polarised): 31 s (3,456 k-points) and 67 s (8,788 k-points) on 4 vCPUs (AMD EPYC).", "r²SCAN single point (5 atoms, 13×13×13 k-mesh, spin-polarised): 22 s on 4 vCPUs (AMD EPYC).", "Together these used 8.0 vCPU-minutes."]}}